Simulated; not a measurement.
{"formula": "CaVGe3", "space_group": "P6_3/mmc", "property": "magnetic ordering temperature, exchange couplings and magnons", "method": {"name": "r²SCAN linear response, with a classical Monte Carlo", "program": "The DFT code and UppASD 6.0.2"}, "notes": ["The spins are turned slightly, with all the electrons free to relax, and the energy is mapped on E = −Σ J e·e over pairs of unit vectors, so a positive J favours parallel spins.", "The model leaves out anisotropy, which can hold a collinear order against a small gain.", "The Curie–Weiss temperature is much rougher than an ordering temperature, and can have the wrong sign where couplings compete.", "A coupling's neighbours are the number of such pairs that an atom of its first site has, on average."], "caution": "Some of these results are doubtful; see the notes after them.", "structure": {"cell": {"a": 6.152, "c": 5.693}, "sites": [["Ca", "2c", "1/3", "2/3", 0.25], ["V", "2a", 0, 0, 0], ["Ge", "6h", 0.8047, 0.6094, 0.25]], "relaxed_in": "r²SCAN", "starting_structure": "a calculated one from the Alexandria database"}, "values": {"neel_temperature_K": null, "mean_field_temperature_K": null, "curie_weiss_temperature_K": -106, "model_keeps_the_order": false, "magnon_bandwidth_meV": null, "mean_spins_with_what_they_induce_μB": {"V": 0.45}, "chief_couplings": [{"pair": "V–V", "distance_Å": 2.85, "neighbours": 2, "spins": "opposed", "J_meV": -9.8}, {"pair": "V–V", "distance_Å": 5.69, "neighbours": 2, "spins": "parallel", "J_meV": 1.6}, {"pair": "V–V", "distance_Å": 6.15, "neighbours": 4, "spins": "opposed", "J_meV": -0.9}, {"pair": "V–V", "distance_Å": 6.15, "neighbours": 2, "spins": "parallel", "J_meV": -0.2}, {"pair": "V–V", "distance_Å": 6.78, "neighbours": 4, "spins": "opposed", "J_meV": 0.36}, {"pair": "V–V", "distance_Å": 6.78, "neighbours": 8, "spins": "parallel", "J_meV": 0.12}, {"pair": "V–V", "distance_Å": 8.54, "neighbours": 2, "spins": "opposed", "J_meV": -0.6}, {"pair": "V–V", "distance_Å": 10.53, "neighbours": 12, "spins": "33% opposed", "J_meV": -0.29}, {"pair": "V–V", "distance_Å": 11.03, "neighbours": 8, "spins": "parallel", "J_meV": -0.37}, {"pair": "V–V", "distance_Å": 11.03, "neighbours": 4, "spins": "opposed", "J_meV": -0.24}]}, "ground_state": {"method": "r²SCAN", "program": "dft", "energy_above_hull_meV_per_atom": 69, "magnetic_order": "antiferromagnetic", "kind_of_order_is_decided_in_this_method": false}, "notes_on_the_results": {"notes": ["The state that began with all its spins parallel has lost its moments, and lies 1.1 meV per spin above this order in r²SCAN, which is far less than parallel spins do in the model. So its spins don't follow the model, and none of these values can be relied on.", "In this calculation it is a metal.", "All of one atom's couplings add up to: V +20.8 meV. In such a sum each counts as positive where it favours this order. The model fades them out between 12 and 24 Å, and each sum is of the faded ones, though the chief couplings are given whole. Pairs that the crystal's symmetry relates have different couplings in this order, which no Heisenberg model on a rigid lattice would give. The couplings are therefore averaged, and then add up to: V +20.1 meV. In the model, parallel spins lie 24 meV per spin above this order, with the structure held.", "Cooled in UppASD, the model ends in a spiral or canted state, 5.9 meV per spin below this order. That gain is 37.0% of the cooled state's energy. In that state the V–V pairs at 11.03 Å that are parallel in this order have a mean cosine of −1.00, and the V–V pairs at 12.08 Å that are opposed in this order have a mean cosine of +1.00. That is for the averaged couplings. With those that were calculated, a small turn lowers this order's energy markedly, so a canted state or another order may lie lower.", "In a classical Monte Carlo (UppASD) the cooled state orders at 82 K, against 124 K in mean field. Since that state isn't the collinear order that was calculated, neither of its temperatures is given as a value. Couplings from small turns may not hold so far from the calculated order, so they suggest only that turning some spins would lower it. Moments this small change their size as they turn, which the model leaves out, so the temperatures may be wrong by a factor of two or more.", "The response is on a k-mesh of 256 points, with a smearing of 0.1 eV.", "A metal's distant couplings converge slowly. In our test on 142 metals of up to 16 atoms, by the force theorem, a k-mesh 1.5 times as fine, with the couplings faded out by 36 Å, changed the mean-field temperature by a median 1%. It changed those stiffnesses and magnon speeds that we would give as values by a median 3%, and one in ten by over 14%, and it reversed the order's stability against small turns in 9 of the metals.", "The remaining notes are on the crystal's structure and ground state.", "The magnetic order is undecided, since the lowest states are too close to rank with confidence. Only some starts reach its moments, and DFT often gives such a metal moments that the real one lacks, so this one's may not be real."]}, "run_times": {"this_property": ["r²SCAN single point (20 atoms, 48 k-points, spin-polarised, light settings): 14 s on 4 vCPUs (AMD EPYC).", "r²SCAN single point with exchange couplings (20 atoms, 256 k-points, spin-polarised): 16 min on 16 vCPUs (Intel Xeon).", "UppASD, classical Heisenberg Monte Carlo temperature scan with the model's ground state (4 spins and 1,292 couplings per cell, supercells of some thousands of spins): 5.0 min on 2 vCPUs (Intel Xeon).", "Together these used 4.4 vCPU-hours."]}}